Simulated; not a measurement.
{"material": "Sb(0001) on HfGeO₄(112) (scheelite structure)", "family": "metal films on oxides and halides", "design": {"metal": "Sb(0001)", "substrate": "HfGeO4(112)"}, "interface": "Sb(0001) on HfGeO₄(112) (scheelite structure)", "metal_structure": "α-arsenic", "model": "A clean film on a clean face, at 0 K. It is strained to a common cell with at least six of its atoms to a layer, and never to a smaller one or a multiple of that, even where the two lattices match, so it usually meets the face at many different sites. The work of adhesion is the work to part them, or twice the metal's surface energy if that is less. The contact angle follows from it by the Young–Dupré equation.", "method": "r²SCAN+rVV10 with PAW at 450 eV, in the DFT code. The learned potential PET-MAD searched for the face's reconstruction and the film's placing, and DFT relaxed the lowest that it found, with the ceramic's lower half held and the film's outer layers rigid. There is no dipole correction. Each material's crystal and surface energy, and an insulator's band edges, were calculated once beforehand, and aren't among this design's timed runs.", "check_against_measurements": {"summary": "The work of adhesion was compared with published wetting, mostly read at second hand (Harding 1970, Ogino 1973, Li 1992, Gladkikh 2015, and others). Nearly all is of liquid drops, whose works were divided by 0.78, the median ratio of the liquids' measured tensions to the calculated surface energies. On 46 pairs, changes were 0.73 J/m² off, against 0.84 for predicting none, but changes of substrate alone were no better than predicting none, and Fe, Co and Ni on silica came out about 1 J/m² too low. So the least change is supported only for a change of metal. A single contact angle, fitted to all pairs, does better, at 0.60. Pairs that reacted in the laboratory were left out, though some are allowed here, such as Ti on MgO. The angle was not scored, and the height and the barrier are unchecked. Three pairs that were found later, on Y₂O₃ and BaTiO₃, were missed by 0.4 to 0.6 J/m², and leave those figures nearly as they are. Only 16 of the listed crystals were compared, so the rest are unchecked, as are films of Sb, Bi and compounds.", "properties": {"work of adhesion": {"bar": "missed, with an error in a change of 0.73 J/m² where at most 0.45 was allowed, and 73% of signs right where 80% were needed", "least_change_taken_as_resolved": "0.8 J/m²"}}, "failed": {"a work of adhesion's change between two substrates": "an error in a change of 0.68 J/m², against a bar of 0.45 and 0.60 for predicting no change"}}, "warnings": ["To fit the cell, the film is strained by over 7% in one direction, far more than a thick film would hold. The work to part is that strained film's, while the metal's surface energy, which sets the contact angle and caps the work of adhesion, is the unstrained one."], "work_of_adhesion_J_per_m2": 0.6, "work_to_part_J_per_m2": 0.6, "work_to_part_before_sides_relax_J_per_m2": 1.28, "work_to_part_by_PET_MAD_J_per_m2": 0.29, "given_back_as_sides_relax_J_per_m2": {"film": 0.18, "ceramic": 0.51}, "contact_angle_degrees": 7, "metal_surface_energy_J_per_m2": 0.3, "ceramic_surface_energy_mean_of_both_faces_J_per_m2": 1.83, "first_layer_above_highest_ceramic_atom_angstrom": 1.71, "first_layer_to_nearest_ceramic_atom": {"Sb–O": {"least_angstrom": 2.08, "mean_angstrom": 2.6, "film_atoms": 8, "film_atoms_near_the_least": 3, "near_means_within_angstrom": 0.35}, "Sb–Ge": {"least_angstrom": 2.7, "mean_angstrom": 3.39, "film_atoms": 8, "film_atoms_near_the_least": 3, "near_means_within_angstrom": 0.35}, "Sb–Hf": {"least_angstrom": 3.16, "mean_angstrom": 3.58, "film_atoms": 8, "film_atoms_near_the_least": 5, "near_means_within_angstrom": 0.35}}, "in_the_top_angstrom_of_a_cell_of_the_bare_face": "5 O", "area_angstrom2": 128.7, "film_principal_strains": [0.0843, -0.0853], "angle_as_laid_between_film_shortest_in_plane_bond_and_face_shortest_repeat_degrees": 12.3, "k_mesh": [3, 2, 1], "electron_barrier_with_HSE06_edges_eV": 3.01, "ceramic_HSE06_gap_on_its_mesh_eV": 6.27, "barrier_range_over_the_middle_atoms_eV": 0.79, "barrier_definition": "The bulk's HSE06 conduction edge, lined up on the electrostatic potential at the slab's middle atoms, less the slab's r²SCAN+rVV10 Fermi level. The range is the span of those atoms' line-ups. That span is between single sites of a thin, relaxed slab, and isn't the mean's error. In 173 test designs the innermost atoms alone moved the mean by at most about 0.25 eV.", "bulk_HSE06_and_r2SCAN_edges_seconds_on_16_CPUs": 67, "crystals": ["HfGeO₄ is indexed in I41/a, with a = 4.846 Å, c = 10.479 Å, as DFT relaxed it. It started from the Crystallography Open Database's entry 1001684, which PET-MAD relaxed first.", "Sb is indexed in R-3m, with a = 4.328 Å, c = 11.344 Å, as DFT relaxed it. It started from the Crystallography Open Database's entry 9009655, which PET-MAD relaxed first."], "structure_relaxed_by_PET_MAD": {"cell_angstrom": [[-6.853, 6.26, 0.0], [-6.853, -12.521, 0.0], [0.0, 0.0, 30.101]], "elements": ["O", "O", "O", "O", "O", "O", "O", "O", "O", "O", "O", "O", "Ge", "Ge", "Ge", "Ge", "Ge", "Ge", "Hf", "Hf", "Hf", "Hf", "Hf", "Hf", "O", "O", "O", "O", "O", "O", "O", "O", "O", "O", "O", "O", "O", "O", "O", "O", "O", "O", "O", "O", "O", "O", "O", "O", "Ge", "Ge", "Ge", "Hf", "Hf", "Hf", "Hf", "Hf", "Hf", "Ge", "Ge", "Ge", "O", "O", "O", "O", "O", "O", "O", "O", "O", "O", "O", "O", "O", "O", "O", "O", "O", "O", "O", "O", "O", "O", "O", "O", "Ge", "Ge", "Ge", "Hf", "Hf", "Hf", "Ge", "Ge", "Ge", "Hf", "Hf", "Hf", "O", "O", "O", "O", "O", "O", "O", "O", "O", "O", "O", "O", "Sb", "Sb", "Sb", "Sb", "Sb", "Sb", "Sb", "Sb", "Sb", "Sb", "Sb", "Sb", "Sb", "Sb", "Sb", "Sb", "Sb", "Sb", "Sb", "Sb", "Sb", "Sb", "Sb", "Sb", "Sb", "Sb", "Sb", "Sb", "Sb", "Sb", "Sb", "Sb", "Sb", "Sb", "Sb", "Sb", "Sb", "Sb", "Sb", "Sb", "Sb", "Sb", "Sb", "Sb", "Sb", "Sb", "Sb", "Sb"], "positions_angstrom": [[-11.33, -5.228, 5.5], [-4.477, 1.032, 5.5], [-4.477, -5.228, 5.5], [-8.495, -5.016, 5.956], [-1.642, 1.244, 5.956], [-8.495, 1.244, 5.956], [-6.986, -0.985, 5.787], [-6.986, -7.245, 5.787], [-6.986, 5.276, 5.787], [-10.04, -1.47, 6.148], [-10.04, -7.73, 6.148], [-3.188, -1.47, 6.148], [-8.503, -0.558, 6.524], [-8.503, -6.818, 6.524], [-1.65, -0.558, 6.524], [-7.024, -3.904, 6.681], [-7.024, -10.164, 6.681], [-7.024, 2.356, 6.681], [-5.12, -6.795, 6.543], [-11.973, -6.795, 6.543], [-5.12, -0.535, 6.543], [-10.375, -3.851, 6.601], [-3.523, 2.41, 6.601], [-3.523, -3.851, 6.601], [-5.503, -9.225, 6.473], [-5.503, 3.296, 6.473], [-5.503, -2.965, 6.473], [-8.393, -3.063, 7.36], [-8.393, -9.323, 7.36], [-8.393, 3.198, 7.36], [-6.332, -11.527, 7.523], [-6.332, 0.994, 7.523], [-6.332, -5.266, 7.523], [-10.524, -5.554, 7.761], [-3.671, 0.706, 7.761], [-3.671, -5.554, 7.761], [-8.248, -0.677, 8.318], [-8.248, -6.937, 8.318], [-1.395, -0.677, 8.318], [-5.445, -7.221, 8.663], [-12.298, -7.221, 8.663], [-5.445, -0.961, 8.663], [-10.545, -3.055, 8.645], [-3.692, 3.206, 8.645], [-3.692, -3.055, 8.645], [-6.65, -9.656, 9.286], [-6.65, 2.865, 9.286], [-6.65, -3.396, 9.286], [-5.14, -8.756, 9.482], [-5.14, 3.764, 9.482], [-5.14, -2.496, 9.482], [-8.566, -2.496, 9.482], [-8.566, -8.756, 9.482], [-1.713, -2.496, 9.482], [-6.853, -5.626, 9.482], [-6.853, -11.886, 9.482], [-6.853, 0.634, 9.482], [-10.279, -5.626, 9.482], [-3.426, 0.634, 9.482], [-3.426, -5.626, 9.482], [-8.766, -4.715, 9.664], [-1.915, 1.559, 9.678], [-8.766, 1.553, 9.669], [-11.751, -5.09, 10.312], [-4.91, 1.187, 10.28], [-4.927, -5.105, 10.293], [-9.946, -0.913, 10.29], [-9.95, -7.186, 10.276], [-3.079, -0.912, 10.262], [-7.136, -1.143, 10.614], [-7.214, -7.393, 10.673], [-7.14, 5.1, 10.656], [-4.883, -8.815, 11.208], [-4.793, 3.668, 11.201], [-4.754, -2.611, 11.189], [-8.966, -2.88, 11.513], [-8.966, -9.128, 11.565], [-2.081, -2.874, 11.539], [-7.073, -4.929, 11.702], [-7.043, -11.269, 11.691], [-7.058, 1.321, 11.718], [-10.009, -5.359, 12.351], [-3.152, 0.99, 12.336], [-3.266, -5.271, 12.363], [-8.552, -4.274, 12.573], [-8.437, -10.549, 12.539], [-8.541, 1.946, 12.612], [-10.227, -1.303, 12.366], [-10.238, -7.542, 12.304], [-3.326, -1.256, 12.297], [-6.814, -1.198, 12.366], [-6.805, -7.616, 12.399], [-6.827, 4.95, 12.417], [-11.914, -4.318, 12.348], [-5.106, 1.918, 12.293], [-5.138, -4.322, 12.283], [-5.369, -6.636, 12.794], [-12.15, -6.656, 12.769], [-5.25, -0.316, 12.62], [-8.336, -0.778, 13.124], [-8.334, -7.154, 13.309], [-1.491, -0.879, 13.23], [-6.696, -9.255, 13.113], [-6.475, 3.377, 13.208], [-6.47, -2.79, 13.077], [-10.752, -2.964, 13.422], [-3.905, 3.335, 13.572], [-3.882, -2.801, 13.592], [-2.481, -3.16, 15.096], [-6.118, 0.133, 15.434], [-7.345, -3.874, 14.99], [-7.76, -7.447, 15.481], [-8.626, -11.403, 15.293], [-10.358, -0.762, 15.508], [-11.542, -4.627, 15.502], [-11.872, -8.506, 15.274], [-4.178, -4.668, 16.873], [-7.904, -1.63, 16.757], [-9.074, -5.281, 16.88], [-9.495, -9.204, 16.899], [-3.604, -0.715, 16.617], [-5.226, -8.609, 17.056], [-13.349, -6.194, 16.987], [-6.767, 2.412, 16.936], [-1.479, -1.551, 19.309], [-4.906, 1.579, 19.309], [-5.762, -2.334, 19.309], [-6.619, -6.246, 19.309], [-7.475, -10.159, 19.309], [-9.188, 0.796, 19.309], [-10.045, -3.116, 19.309], [-10.902, -7.029, 19.309], [-3.192, -3.116, 20.819], [-6.619, 0.014, 20.819], [-7.475, -3.899, 20.819], [-8.332, -7.812, 20.819], [-9.188, -11.724, 20.819], [-10.902, -0.769, 20.819], [-11.758, -4.681, 20.819], [-12.615, -8.594, 20.819], [-4.906, -4.681, 23.09], [-8.332, -1.551, 23.09], [-9.188, -5.464, 23.09], [-10.045, -9.377, 23.09], [-4.049, -0.769, 23.09], [-5.762, -8.594, 23.09], [-13.472, -6.246, 23.09], [-7.475, 2.361, 23.09], [-1.479, -1.551, 24.601], [-4.906, 1.579, 24.601], [-5.762, -2.334, 24.601], [-6.619, -6.246, 24.601], [-7.475, -10.159, 24.601], [-9.188, 0.796, 24.601], [-10.045, -3.116, 24.601], [-10.902, -7.029, 24.601]]}, "structure_relaxed_by_DFT": {"cell_angstrom": [[-6.853, 6.26, 0.0], [-6.853, -12.521, 0.0], [0.0, 0.0, 30.101]], "elements": ["O", "O", "O", "O", "O", "O", "O", "O", "O", "O", "O", "O", "Ge", "Ge", "Ge", "Ge", "Ge", "Ge", "Hf", "Hf", "Hf", "Hf", "Hf", "Hf", "O", "O", "O", "O", "O", "O", "O", "O", "O", "O", "O", "O", "O", "O", "O", "O", "O", "O", "O", "O", "O", "O", "O", "O", "Ge", "Ge", "Ge", "Hf", "Hf", "Hf", "Hf", "Hf", "Hf", "Ge", "Ge", "Ge", "O", "O", "O", "O", "O", "O", "O", "O", "O", "O", "O", "O", "O", "O", "O", "O", "O", "O", "O", "O", "O", "O", "O", "O", "Ge", "Ge", "Ge", "Hf", "Hf", "Hf", "Ge", "Ge", "Ge", "Hf", "Hf", "Hf", "O", "O", "O", "O", "O", "O", "O", "O", "O", "O", "O", "O", "Sb", "Sb", "Sb", "Sb", "Sb", "Sb", "Sb", "Sb", "Sb", "Sb", "Sb", "Sb", "Sb", "Sb", "Sb", "Sb", "Sb", "Sb", "Sb", "Sb", "Sb", "Sb", "Sb", "Sb", "Sb", "Sb", "Sb", "Sb", "Sb", "Sb", "Sb", "Sb", "Sb", "Sb", "Sb", "Sb", "Sb", "Sb", "Sb", "Sb", "Sb", "Sb", "Sb", "Sb", "Sb", "Sb", "Sb", "Sb"], "positions_angstrom": [[-11.33, -5.228, 5.5], [-4.477, 1.032, 5.5], [-4.477, -5.228, 5.5], [-8.495, -5.016, 5.956], [-1.642, 1.244, 5.956], [-8.495, 1.244, 5.956], [-6.986, -0.985, 5.787], [-6.986, -7.245, 5.787], [-6.986, 5.276, 5.787], [-10.04, -1.47, 6.148], [-10.04, -7.73, 6.148], [-3.188, -1.47, 6.148], [-8.503, -0.558, 6.524], [-8.503, -6.818, 6.524], [-1.65, -0.558, 6.524], [-7.024, -3.904, 6.681], [-7.024, -10.164, 6.681], [-7.024, 2.356, 6.681], [-5.12, -6.795, 6.543], [-11.973, -6.795, 6.543], [-5.12, -0.535, 6.543], [-10.375, -3.851, 6.601], [-3.523, 2.41, 6.601], [-3.523, -3.851, 6.601], [-5.503, -9.225, 6.473], [-5.503, 3.296, 6.473], [-5.503, -2.965, 6.473], [-8.393, -3.063, 7.36], [-8.393, -9.323, 7.36], [-8.393, 3.198, 7.36], [-6.332, -11.527, 7.523], [-6.332, 0.994, 7.523], [-6.332, -5.266, 7.523], [-10.524, -5.554, 7.761], [-3.671, 0.706, 7.761], [-3.671, -5.554, 7.761], [-8.248, -0.677, 8.318], [-8.248, -6.937, 8.318], [-1.395, -0.677, 8.318], [-5.445, -7.221, 8.663], [-12.298, -7.221, 8.663], [-5.445, -0.961, 8.663], [-10.545, -3.055, 8.645], [-3.692, 3.206, 8.645], [-3.692, -3.055, 8.645], [-6.65, -9.656, 9.286], [-6.65, 2.865, 9.286], [-6.65, -3.396, 9.286], [-5.14, -8.756, 9.482], [-5.14, 3.764, 9.482], [-5.14, -2.496, 9.482], [-8.566, -2.496, 9.482], [-8.566, -8.756, 9.482], [-1.713, -2.496, 9.482], [-6.853, -5.626, 9.482], [-6.853, -11.886, 9.482], [-6.853, 0.634, 9.482], [-10.279, -5.626, 9.482], [-3.426, 0.634, 9.482], [-3.426, -5.626, 9.482], [-8.768, -4.714, 9.642], [-1.915, 1.557, 9.65], [-8.765, 1.552, 9.644], [-11.756, -5.084, 10.282], [-4.909, 1.189, 10.264], [-4.926, -5.092, 10.262], [-9.952, -0.918, 10.268], [-9.953, -7.186, 10.258], [-3.08, -0.912, 10.252], [-7.128, -1.147, 10.595], [-7.196, -7.404, 10.639], [-7.13, 5.099, 10.634], [-4.866, -8.826, 11.194], [-4.789, 3.662, 11.19], [-4.748, -2.616, 11.176], [-8.96, -2.874, 11.498], [-8.986, -9.134, 11.542], [-2.078, -2.873, 11.516], [-7.071, -4.918, 11.662], [-7.049, -11.262, 11.665], [-7.062, 1.327, 11.694], [-10.032, -5.331, 12.293], [-3.157, 1.008, 12.322], [-3.256, -5.269, 12.296], [-8.556, -4.291, 12.538], [-8.429, -10.532, 12.538], [-8.545, 1.936, 12.585], [-10.236, -1.304, 12.361], [-10.23, -7.522, 12.288], [-3.335, -1.251, 12.287], [-6.82, -1.21, 12.352], [-6.842, -7.587, 12.386], [-6.825, 4.965, 12.396], [-11.927, -4.308, 12.34], [-5.114, 1.919, 12.297], [-5.123, -4.33, 12.275], [-5.378, -6.63, 12.741], [-12.155, -6.634, 12.731], [-5.256, -0.334, 12.578], [-8.341, -0.773, 13.091], [-8.375, -7.097, 13.186], [-1.492, -0.866, 13.186], [-6.729, -9.242, 13.074], [-6.467, 3.394, 13.166], [-6.452, -2.793, 13.059], [-10.758, -2.955, 13.405], [-3.931, 3.343, 13.578], [-3.876, -2.828, 13.551], [-2.417, -3.136, 15.008], [-6.108, 0.33, 15.363], [-7.34, -3.856, 14.912], [-7.748, -7.462, 15.578], [-8.621, -11.361, 15.26], [-10.37, -0.691, 15.46], [-11.515, -4.6, 15.536], [-11.843, -8.423, 15.22], [-4.127, -4.59, 16.809], [-7.85, -1.572, 16.604], [-9.024, -5.209, 16.898], [-9.524, -9.203, 16.882], [-3.628, -0.678, 16.48], [-5.259, -8.523, 17.02], [-13.382, -6.102, 16.999], [-6.769, 2.563, 16.92], [-1.449, -1.499, 19.19], [-4.876, 1.631, 19.19], [-5.732, -2.282, 19.19], [-6.589, -6.195, 19.19], [-7.446, -10.107, 19.19], [-9.159, 0.848, 19.19], [-10.015, -3.064, 19.19], [-10.872, -6.977, 19.19], [-3.163, -3.064, 20.7], [-6.589, 0.066, 20.7], [-7.446, -3.847, 20.7], [-8.302, -7.76, 20.7], [-9.159, -11.672, 20.7], [-10.872, -0.717, 20.7], [-11.729, -4.63, 20.7], [-12.585, -8.542, 20.7], [-4.876, -4.63, 22.971], [-8.302, -1.499, 22.971], [-9.159, -5.412, 22.971], [-10.015, -9.325, 22.971], [-4.019, -0.717, 22.971], [-5.732, -8.542, 22.971], [-13.442, -6.195, 22.971], [-7.446, 2.413, 22.971], [-1.449, -1.499, 24.481], [-4.876, 1.631, 24.481], [-5.732, -2.282, 24.481], [-6.589, -6.195, 24.481], [-7.446, -10.107, 24.481], [-9.159, 0.848, 24.481], [-10.015, -3.064, 24.481], [-10.872, -6.977, 24.481]]}, "run_times": ["search of a film's placings with PET-MAD (156 atoms): 169 s on 16 vCPUs (AMD EPYC).", "r²SCAN+rVV10 relaxation of a slab, 5 runs (48 to 156 atoms): 27 to 1,307 s each on 16 vCPUs (AMD EPYC, Intel Xeon).", "r²SCAN+rVV10 levels of a slab (156 atoms): 211 s on 16 vCPUs (AMD EPYC)."]}